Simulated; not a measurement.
{"material": "amorphous Si₀.₈Al₀.₂O₁.₃₈N₀.₃₅ on monolayer MoS₂", "family": "amorphous insulators on monolayer channels", "design": {"channel": "MoS2", "host": "Si", "guest": "Al", "share": 0.2, "nitrogen": 0.2}, "what": "one periodic stack of amorphous Si₀.₈Al₀.₂O₁.₃₈N₀.₃₅ and monolayer MoS₂, with two interfaces", "formula": "Al10Mo12H8N18O72S24Si40", "method": "A stack is periodic, with one perfect trigonal prismatic sheet of 12 formula units between the two faces of a film of the insulator. The film was melted and quenched alone by the learned potential PET-MAD, with every mass set to 25 u, and four hydrogens on each face, which extra anions balance (two H₂O in an oxide). Restraints kept it within 21 Å, the anions apart, and each hydrogen on an anion near its face. That potential, with D3's dispersion, laid the sheet on the film and set the stack's height. Then r²SCAN+rVV10 relaxed its atoms for up to about eight steps at Γ, and r²SCAN at one other k-point lined up the sheet and the film's middle by the potentials at their atoms. The insulator's edges are medians over 6 cells of the glass alone, which PET-MAD quenched and r²SCAN relaxed. They are from PBE0 with 1/ε∞ of exact exchange, in one snapshot of PET-MAD's zero-point and 300 K vibrations. The sheet is cut from the 2H crystal, as r²SCAN+rVV10 relaxes that. Its edges are the free sheet's in HSE06, each moved as spin–orbit coupling moves r²SCAN's. The code is our DFT code, but for the crystal, the spin–orbit shifts and the glass's ε∞, which are VASP's. VASP is version 6.6.1, in our patched build r9 for the channel, and its unpatched build for the permittivity. Stacks and cells of the glass are tested by their structures, with limits of our own, and those that fail are left out of the means. A stack fails if its film flew apart in the melt, if its film is polarised, if it holds a molecule of N₂, or if it partly crystallised. A cell of the glass fails for either of the last two reasons, and also counts as partly crystallised if neighbouring cations' bond-order vectors q₆ overlap by over 0.5 on average. One with a bond between two anions is also run in r²SCAN on 2×2×2 k-points, and fails unless it has a gap of at least 0.5 eV there. Any that fail several tests are counted under only one. The method's own check against measurements was made without these tests. A film counts as polarised if its ions' formal charges, such as −2 for O, add up to a dipole of over 15 e Å, or if its potential varies by over 1 eV with depth. That potential is r²SCAN's at the atoms, less the bulk glass's, averaged over each of six layers 3 Å deep, and without the part that the two surfaces share in the median of this design's films. In 1 of the 6 cells of the glass that count, the conduction edge passes over a different number of empty levels in the snapshot than at rest, so its shift with the vibrations is partly a change of level.", "check_against_measurements": {"summary": "This method failed its check, against 20 barriers for holes by photoemission on MoS₂ and WS₂ of one or more layers. A change of insulator was 1.31 eV off (root mean square), where 0.5 was allowed and predicting no change gives 1.28. The values were 1.0 eV off, and the worst, one each of TiO₂ and ZnO, 2.5 eV. Three changes of channel on silica were 0.95 eV off, against 0.57. Six conduction edges by internal photoemission were from 0.4 eV too low to 1.4 eV too high. These figures are from before hydrogen was tethered to the anions in the melt. The channel's gap, which the barrier for electrons subtracts, is unchecked, as are the density, the permittivity and the bonds.", "properties": {}}, "caveats": ["A stack has a gap if r²SCAN gives it over 0.3 eV at its one k-point. The others are averaged in, and the mean is unsound if they are the majority.", "By our own rule, a cell is partly crystallised if its cations' strongest Bragg peak is over half a perfect crystal's. Glassy ones have 0.15 to 0.4 of it, and some lie between.", "The hybrid's gaps of these glasses can miss those of real films by about 2 eV either way. Silica's is 9.9 eV against a measured 8.9 (Afanas'ev and Stesmans, 2000).", "The quick quench leaves defects in some films, such as molecules of water, or silicon with under four anions."], "caution": "Some of these results are doubtful; see the notes after them.", "against_photoemission": "This very pair wasn't compared. In the check's SiO₂ on monolayer MoS₂, the insulator's conduction edge over the channel's valence edge is 1.41 eV above one group's measured value. In the check's SiO₂ on multilayer MoS₂, the insulator's conduction edge over the channel's valence edge is 0.97 eV above one group's measured value. Nitrogen moves the valence edge, and this design may miss by another amount.", "this_stack": {"electron_barrier_ev": 2.345, "hole_barrier_ev": 3.046, "r2scan_gap_at_one_k_point_ev": 2.121}, "mean_of_all_stacks": {"electron_barrier_ev": 2.221, "hole_barrier_ev": 3.17, "percent_with_a_gap": 100.0}, "stacks_in_the_mean": "4 of 16", "partly_crystallised": false, "strongest_bragg_peak_of_the_cations": 0.214, "closest_pair_across_without_hydrogen": {"atoms": "S–O", "angstrom": 2.9}, "hydrogens_on_no_anion": 0, "oxygens_with_two_or_more_hydrogens": 0, "silicons_with_under_four_anions": 1, "quench_ps": 13.8, "structure_from_learned_potential": {"lattice_angstrom": [[11.0, 0.0, 0.0], [-5.5, 9.526, 0.0], [0.0, 0.0, 27.173]], "sites_fractional": [["Mo", 0.167, 0.6733, 0.0512], ["S", 0.8329, 0.3387, 0.9941], ["S", 0.8337, 0.3411, 0.1084], ["Mo", 0.3342, 0.0058, 0.0525], ["S", 0.0004, 0.674, 0.9936], ["S", 0.9988, 0.6742, 0.1074], ["Mo", 0.1655, 0.1719, 0.0524], ["S", 0.8329, 0.8409, 0.9939], ["S", 0.8325, 0.8402, 0.1084], ["Mo", 0.3333, 0.5068, 0.0514], ["S", 0.0002, 0.1725, 0.9945], ["S", 0.9983, 0.1729, 0.1089], ["Mo", 0.5, 0.8404, 0.0515], ["S", 0.1668, 0.5063, 0.994], ["S", 0.167, 0.5065, 0.1083], ["Mo", 0.4995, 0.3389, 0.0519], ["S", 0.1689, 0.0071, 0.9958], ["S", 0.1655, 0.005, 0.1094], ["Mo", 0.666, 0.674, 0.0512], ["S", 0.3313, 0.3381, 0.9952], ["S", 0.3332, 0.3401, 0.109], ["Mo", 0.8324, 0.0066, 0.0514], ["S", 0.4994, 0.6737, 0.994], ["S", 0.5, 0.6745, 0.1084], ["Mo", 0.6663, 0.1726, 0.0517], ["S", 0.3342, 0.8404, 0.9946], ["S", 0.3329, 0.8384, 0.1091], ["Mo", 0.8332, 0.5065, 0.0507], ["S", 0.4996, 0.1722, 0.995], ["S", 0.5009, 0.1737, 0.1093], ["Mo", 0.9993, 0.8403, 0.0511], ["S", 0.6654, 0.5064, 0.9943], ["S", 0.6674, 0.5077, 0.1082], ["Mo", 0.0, 0.3395, 0.0513], ["S", 0.6663, 0.0068, 0.9943], ["S", 0.6663, 0.0067, 0.1088], ["O", 0.9412, 0.6594, 0.6896], ["Si", 0.9938, 0.2284, 0.4913], ["O", 0.5552, 0.2457, 0.5249], ["N", 0.2, 0.2755, 0.3467], ["Si", 0.9268, 0.2174, 0.3879], ["O", 0.2924, 0.6896, 0.2529], ["O", 0.9166, 0.9314, 0.4363], ["O", 0.6274, 0.5137, 0.5114], ["Si", 0.2053, 0.7243, 0.5895], ["N", 0.5224, 0.6923, 0.7669], ["O", 0.6122, 0.3243, 0.4162], ["O", 0.098, 0.3689, 0.8593], ["O", 0.0692, 0.5924, 0.1988], ["Si", 0.0017, 0.501, 0.3485], ["O", 0.472, 0.4304, 0.7972], ["O", 0.9882, 0.3468, 0.3512], ["Si", 0.4953, 0.3458, 0.5128], ["Si", 0.6116, 0.667, 0.6232], ["N", 0.1855, 0.1613, 0.7321], ["Si", 0.5509, 0.3766, 0.6589], ["O", 0.1065, 0.571, 0.8038], ["Si", 0.2377, 0.1296, 0.6753], ["O", 0.0316, 0.2472, 0.4345], ["O", 0.1232, 0.6233, 0.3811], ["Si", 0.1833, 0.0272, 0.8598], ["Si", 0.7206, 0.3052, 0.3823], ["O", 0.6379, 0.2325, 0.3298], ["N", 0.8566, 0.3414, 0.8338], ["O", 0.5211, 0.0101, 0.4776], ["O", 0.5034, 0.4937, 0.6409], ["O", 0.2136, 0.0845, 0.2789], ["O", 0.6789, 0.1243, 0.5841], ["Si", 0.7172, 0.282, 0.7944], ["N", 0.2712, 0.9579, 0.8883], ["O", 0.2027, 0.4249, 0.598], ["Al", 0.0722, 0.9162, 0.2785], ["O", 0.659, 0.467, 0.703], ["O", 0.4098, 0.0414, 0.6055], ["Si", 0.2892, 0.673, 0.3924], ["Si", 0.4997, 0.2413, 0.3154], ["O", 0.0953, 0.2072, 0.5281], ["O", 0.1389, 0.0151, 0.5455], ["O", 0.962, 0.2657, 0.6014], ["Si", 0.0962, 0.2777, 0.6352], ["Si", 0.2471, 0.0939, 0.777], ["O", 0.3344, 0.7436, 0.4443], ["Al", 0.417, 0.7042, 0.2939], ["O", 0.6793, 0.551, 0.8542], ["Si", 0.1962, 0.4976, 0.8221], ["O", 0.406, 0.2459, 0.6763], ["Si", 0.5149, 0.4933, 0.2666], ["N", 0.972, 0.2209, 0.7736], ["Si", 0.4857, 0.018, 0.753], ["Si", 0.9503, 0.2507, 0.8339], ["N", 0.6665, 0.1373, 0.7613], ["O", 0.2786, 0.1801, 0.8295], ["O", 0.078, 0.0374, 0.8983], ["O", 0.7712, 0.9343, 0.7689], ["O", 0.1294, 0.9473, 0.8048], ["O", 0.1209, 0.7983, 0.2631], ["Si", 0.3304, 0.4333, 0.357], ["N", 0.1661, 0.1762, 0.6248], ["O", 0.935, 0.6436, 0.8347], ["O", 0.8324, 0.462, 0.7632], ["Al", 0.3491, 0.8556, 0.4901], ["O", 0.5929, 0.2935, 0.8195], ["Al", 0.0471, 0.821, 0.6579], ["N", 0.6237, 0.8322, 0.2806], ["O", 0.6722, 0.9204, 0.4328], ["Si", 0.8299, 0.9329, 0.6514], ["O", 0.8998, 0.8718, 0.2642], ["N", 0.8222, 0.0825, 0.4989], ["O", 0.3153, 0.7646, 0.5469], ["O", 0.7848, 0.6767, 0.7639], ["O", 0.6744, 0.6179, 0.2793], ["Si", 0.3541, 0.9481, 0.6542], ["N", 0.3658, 0.3213, 0.5544], ["O", 0.894, 0.0737, 0.3609], ["Al", 0.802, 0.0901, 0.57], ["O", 0.0724, 0.9785, 0.3523], ["O", 0.7946, 0.8058, 0.3518], ["O", 0.6007, 0.8685, 0.8519], ["Si", 0.4795, 0.7753, 0.8133], ["O", 0.4723, 0.9757, 0.6955], ["Si", 0.6711, 0.0601, 0.4543], ["Si", 0.8112, 0.5717, 0.7244], ["O", 0.3928, 0.7668, 0.3485], ["O", 0.3996, 0.2928, 0.4618], ["Si", 0.7561, 0.7803, 0.2934], ["O", 0.2761, 0.7754, 0.643], ["O", 0.7367, 0.6679, 0.5902], ["O", 0.4651, 0.3424, 0.8949], ["O", 0.8435, 0.0683, 0.6806], ["Si", 0.0599, 0.4169, 0.5701], ["N", 0.4963, 0.3377, 0.2725], ["Si", 0.4109, 0.5343, 0.7895], ["O", 0.0981, 0.7947, 0.5891], ["Al", 0.5655, 0.1835, 0.5826], ["O", 0.1889, 0.8579, 0.4919], ["O", 0.2906, 0.5259, 0.3913], ["Al", 0.3844, 0.472, 0.5881], ["N", 0.6838, 0.778, 0.6705], ["O", 0.0102, 0.3758, 0.5142], ["N", 0.767, 0.1965, 0.4122], ["O", 0.8476, 0.4622, 0.3698], ["O", 0.7172, 0.784, 0.5048], ["N", 0.2186, 0.9668, 0.6759], ["O", 0.9182, 0.7399, 0.5192], ["N", 0.3783, 0.1692, 0.3616], ["Si", 0.4571, 0.3024, 0.407], ["N", 0.2417, 0.431, 0.7723], ["Si", 0.5437, 0.3975, 0.8429], ["Si", 0.9444, 0.5124, 0.8136], ["O", 0.959, 0.9104, 0.6629], ["O", 0.0274, 0.543, 0.2917], ["Si", 0.202, 0.1756, 0.561], ["O", 0.4834, 0.5398, 0.2133], ["N", 0.3607, 0.6135, 0.8386], ["O", 0.4291, 0.88, 0.7885], ["O", 0.0751, 0.5601, 0.588], ["O", 0.3872, 0.087, 0.7627], ["Si", 0.8106, 0.6807, 0.8279], ["O", 0.4728, 0.4422, 0.3809], ["Si", 0.2188, 0.1416, 0.3344], ["Si", 0.0828, 0.8525, 0.5321], ["O", 0.4113, 0.535, 0.3043], ["O", 0.4909, 0.6536, 0.5855], ["Si", 0.9216, 0.9472, 0.3763], ["Al", 0.6868, 0.7708, 0.7374], ["O", 0.1049, 0.3312, 0.6892], ["O", 0.8264, 0.961, 0.5934], ["Si", 0.7491, 0.6688, 0.5305], ["Si", 0.1336, 0.6617, 0.2525], ["O", 0.6272, 0.3362, 0.6193], ["Al", 0.7741, 0.9367, 0.8364], ["Si", 0.7863, 0.9172, 0.4696], ["O", 0.8392, 0.8254, 0.8479], ["Si", 0.1277, 0.2799, 0.7442], ["O", 0.8764, 0.1032, 0.8624], ["Al", 0.8104, 0.0963, 0.7409], ["H", 0.6489, 0.9196, 0.3011], ["H", 0.399, 0.4735, 0.1964], ["H", 0.6371, 0.8656, 0.2449], ["H", 0.9686, 0.5464, 0.1972], ["H", 0.3338, 0.0079, 0.9172], ["H", 0.0204, 0.0767, 0.888], ["H", 0.3181, 0.9202, 0.8659], ["H", 0.5154, 0.4044, 0.9218]]}, "structure_after_r2scan": {"lattice_angstrom": [[11.0, 0.0, 0.0], [-5.5, 9.526, 0.0], [0.0, 0.0, 27.173]], "sites_fractional": [["Mo", 0.1838, 0.703, 0.0528], ["S", 0.851, 0.3694, 0.9951], ["S", 0.852, 0.3715, 0.11], ["Mo", 0.3515, 0.0366, 0.054], ["S", 0.0181, 0.7041, 0.9945], ["S", 0.0167, 0.7049, 0.1091], ["Mo", 0.1837, 0.203, 0.0535], ["S", 0.8506, 0.8705, 0.9948], ["S", 0.8508, 0.8699, 0.11], ["Mo", 0.3513, 0.5378, 0.0528], ["S", 0.0182, 0.2032, 0.9953], ["S", 0.0168, 0.2034, 0.1105], ["Mo", 0.5181, 0.8702, 0.0532], ["S", 0.1846, 0.5371, 0.995], ["S", 0.1852, 0.5369, 0.1099], ["Mo", 0.5176, 0.3697, 0.0533], ["S", 0.187, 0.0382, 0.9966], ["S", 0.1829, 0.0355, 0.1109], ["Mo", 0.6842, 0.7036, 0.0525], ["S", 0.3496, 0.3698, 0.9963], ["S", 0.3508, 0.3706, 0.1106], ["Mo", 0.8509, 0.0368, 0.0527], ["S", 0.5177, 0.7042, 0.9951], ["S", 0.5186, 0.7041, 0.1103], ["Mo", 0.6846, 0.2036, 0.0532], ["S", 0.3518, 0.8702, 0.9962], ["S", 0.3502, 0.8682, 0.111], ["Mo", 0.8511, 0.5371, 0.0521], ["S", 0.5173, 0.2023, 0.9961], ["S", 0.5186, 0.204, 0.1111], ["Mo", 0.0175, 0.8706, 0.0522], ["S", 0.683, 0.536, 0.9951], ["S", 0.6854, 0.5374, 0.11], ["Mo", 0.0183, 0.3703, 0.0527], ["S", 0.684, 0.037, 0.9954], ["S", 0.6849, 0.0369, 0.1105], ["O", 0.9369, 0.6532, 0.6888], ["Si", 0.9883, 0.2217, 0.491], ["O", 0.5507, 0.2391, 0.5246], ["N", 0.1955, 0.2656, 0.3486], ["Si", 0.9245, 0.2105, 0.3875], ["O", 0.2847, 0.6721, 0.2533], ["O", 0.9135, 0.9252, 0.437], ["O", 0.622, 0.5065, 0.5107], ["Si", 0.1994, 0.7168, 0.5888], ["N", 0.519, 0.6862, 0.7669], ["O", 0.6079, 0.3147, 0.4164], ["O", 0.0931, 0.3627, 0.8587], ["O", 0.0638, 0.5914, 0.1987], ["Si", 0.9981, 0.4933, 0.3478], ["O", 0.4696, 0.4255, 0.7966], ["O", 0.9852, 0.3393, 0.3506], ["Si", 0.49, 0.3383, 0.5122], ["Si", 0.6077, 0.6615, 0.6226], ["N", 0.1799, 0.1543, 0.7314], ["Si", 0.5465, 0.3707, 0.6585], ["O", 0.1006, 0.5626, 0.8025], ["Si", 0.233, 0.123, 0.6748], ["O", 0.0284, 0.2413, 0.4345], ["O", 0.1232, 0.6165, 0.3788], ["Si", 0.1765, 0.0199, 0.8592], ["Si", 0.7183, 0.2993, 0.3826], ["O", 0.6374, 0.2307, 0.3295], ["N", 0.8511, 0.3351, 0.8335], ["O", 0.5172, 0.003, 0.4773], ["O", 0.4993, 0.4876, 0.6401], ["O", 0.2039, 0.0759, 0.2789], ["O", 0.6792, 0.1238, 0.5827], ["Si", 0.7098, 0.2728, 0.7953], ["N", 0.2629, 0.9497, 0.8875], ["O", 0.1981, 0.419, 0.597], ["Al", 0.0687, 0.905, 0.2803], ["O", 0.6545, 0.4615, 0.7025], ["O", 0.4077, 0.034, 0.6047], ["Si", 0.2886, 0.6661, 0.3913], ["Si", 0.4969, 0.2342, 0.315], ["O", 0.0906, 0.2011, 0.5274], ["O", 0.1321, 0.0079, 0.5452], ["O", 0.9579, 0.2591, 0.6015], ["Si", 0.0932, 0.2721, 0.6349], ["Si", 0.2409, 0.087, 0.7765], ["O", 0.3308, 0.7384, 0.443], ["Al", 0.4134, 0.6905, 0.293], ["O", 0.6766, 0.5451, 0.8538], ["Si", 0.1914, 0.4913, 0.8216], ["O", 0.4015, 0.2401, 0.6756], ["Si", 0.5123, 0.482, 0.2676], ["N", 0.9668, 0.2168, 0.7727], ["Si", 0.4798, 0.0113, 0.7527], ["Si", 0.9457, 0.2451, 0.8334], ["N", 0.6603, 0.1303, 0.7611], ["O", 0.271, 0.1732, 0.829], ["O", 0.0716, 0.0297, 0.8979], ["O", 0.7671, 0.9292, 0.7684], ["O", 0.1233, 0.9399, 0.804], ["O", 0.1266, 0.7931, 0.2669], ["Si", 0.3271, 0.4235, 0.3577], ["N", 0.1616, 0.1701, 0.6241], ["O", 0.9318, 0.6378, 0.8339], ["O", 0.8286, 0.4571, 0.7624], ["Al", 0.3445, 0.8485, 0.4893], ["O", 0.587, 0.2866, 0.8201], ["Al", 0.0424, 0.8147, 0.6572], ["N", 0.6198, 0.8144, 0.278], ["O", 0.6683, 0.913, 0.4326], ["Si", 0.8254, 0.9268, 0.6511], ["O", 0.8951, 0.8528, 0.2656], ["N", 0.8176, 0.0756, 0.4987], ["O", 0.3072, 0.7534, 0.5456], ["O", 0.7812, 0.6711, 0.7634], ["O", 0.6702, 0.6001, 0.285], ["Si", 0.3498, 0.9411, 0.6535], ["N", 0.361, 0.3151, 0.5538], ["O", 0.8915, 0.0661, 0.361], ["Al", 0.7979, 0.0831, 0.5699], ["O", 0.0676, 0.9682, 0.3529], ["O", 0.789, 0.7979, 0.3533], ["O", 0.5962, 0.8631, 0.8511], ["Si", 0.4746, 0.7692, 0.8128], ["O", 0.4673, 0.9689, 0.695], ["Si", 0.6667, 0.053, 0.4536], ["Si", 0.807, 0.566, 0.7239], ["O", 0.3935, 0.7577, 0.3473], ["O", 0.3933, 0.2816, 0.4616], ["Si", 0.7515, 0.765, 0.2951], ["O", 0.2716, 0.7685, 0.642], ["O", 0.7322, 0.6607, 0.5897], ["O", 0.4592, 0.3387, 0.8944], ["O", 0.8396, 0.063, 0.68], ["Si", 0.0535, 0.41, 0.57], ["N", 0.4869, 0.323, 0.2705], ["Si", 0.4065, 0.5281, 0.7893], ["O", 0.0933, 0.788, 0.5884], ["Al", 0.562, 0.1779, 0.5822], ["O", 0.1854, 0.853, 0.4913], ["O", 0.2893, 0.5186, 0.3916], ["Al", 0.3807, 0.4669, 0.587], ["N", 0.6789, 0.7719, 0.6701], ["O", 0.0032, 0.3684, 0.5141], ["N", 0.764, 0.189, 0.4118], ["O", 0.8465, 0.4563, 0.3711], ["O", 0.7127, 0.7768, 0.5046], ["N", 0.2144, 0.9605, 0.6746], ["O", 0.9137, 0.7314, 0.5185], ["N", 0.3748, 0.1597, 0.3608], ["Si", 0.4522, 0.2909, 0.4069], ["N", 0.2375, 0.4231, 0.7725], ["Si", 0.5397, 0.3929, 0.8428], ["Si", 0.9392, 0.5055, 0.8128], ["O", 0.9548, 0.9046, 0.6623], ["O", 0.0173, 0.5319, 0.2907], ["Si", 0.1972, 0.1692, 0.5603], ["O", 0.4921, 0.5436, 0.2156], ["N", 0.3557, 0.6076, 0.8379], ["O", 0.4235, 0.873, 0.7878], ["O", 0.0681, 0.5525, 0.5881], ["O", 0.3813, 0.0802, 0.7621], ["Si", 0.8075, 0.675, 0.8275], ["O", 0.4694, 0.4319, 0.3813], ["Si", 0.2138, 0.1325, 0.3345], ["Si", 0.078, 0.8458, 0.5314], ["O", 0.406, 0.5214, 0.3046], ["O", 0.4873, 0.6485, 0.5849], ["Si", 0.9178, 0.9393, 0.3769], ["Al", 0.6833, 0.7653, 0.7373], ["O", 0.1032, 0.3274, 0.6886], ["O", 0.8203, 0.953, 0.593], ["Si", 0.7447, 0.661, 0.53], ["Si", 0.1291, 0.6525, 0.253], ["O", 0.623, 0.3299, 0.6189], ["Al", 0.7695, 0.9307, 0.836], ["Si", 0.7821, 0.9102, 0.4697], ["O", 0.8343, 0.8192, 0.8473], ["Si", 0.1226, 0.2736, 0.7438], ["O", 0.8719, 0.0975, 0.8615], ["Al", 0.8051, 0.0906, 0.7403], ["H", 0.6462, 0.9085, 0.2942], ["H", 0.4193, 0.4818, 0.1932], ["H", 0.6308, 0.8338, 0.241], ["H", 0.963, 0.5414, 0.1974], ["H", 0.3109, 0.9845, 0.9202], ["H", 0.0157, 0.0718, 0.8886], ["H", 0.3126, 0.912, 0.8666], ["H", 0.5016, 0.4039, 0.9213]]}, "definitions": "The barrier for holes is the channel's valence edge less the insulator's, and that for electrons is the insulator's conduction edge less the channel's. By our own rule, the glass's valence edge passes over one filled level for every 20 anions, which in oxides usually puts it 0.2 to 0.7 eV under the highest, and with nitrogen can put it further. Its conduction edge passes over up to as many empty levels that are spread over fewer than ten atoms.", "notes_on_the_results": {"caveats": ["The barriers rest on the dipoles of the film's faces, which the potential and the assumed amount of hydrogen set, and the standard errors leave that out. The potential feels no long-range field, and nothing keeps a film unpolarised. So a stack's barriers are for the film's middle, between faces whose own can differ by up to 1 eV in the stacks that count. An insulator that is grown on a sheet may meet it quite differently, and its screening of the sheet's gap isn't included."]}, "run_times": ["r²SCAN and HSE06 on the channel in our DFT code, 2 runs (3 to 12 atoms): 8 to 30 s each on 16 vCPUs (AMD EPYC, Intel Xeon).", "melt, quench and vibrations of the glass with PET-MAD, 6 runs (120 atoms): 2,501 to 3,074 s each on 4 vCPUs (AMD EPYC).", "r²SCAN relaxation of the glass in our DFT code, 6 runs (120 atoms): 108 to 483 s each on 16 vCPUs (AMD EPYC, Intel Xeon).", "levels of the glass in our DFT code, once with HSE06 and twice with dielectric-dependent PBE0, 6 runs (120 atoms): 172 to 740 s each on 16 vCPUs (AMD EPYC, Intel Xeon).", "melt and quench of the film with PET-MAD, 16 runs (148 atoms): 1,527 to 3,148 s each on 4 vCPUs (AMD EPYC, Intel Xeon).", "relaxation of the sheet on the film with PET-MAD and D3, 16 runs (184 atoms): 386 to 922 s each on 4 vCPUs (AMD EPYC, Intel Xeon).", "r²SCAN+rVV10 relaxation of the stack in our DFT code, 16 runs (184 atoms): 56 to 193 s each on 16 vCPUs (AMD EPYC, Intel Xeon)."]}